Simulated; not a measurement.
{"formula": "C9H16O3", "space_group": "P2_1", "property": "refractive index and optical absorption", "method": {"name": "r²SCAN+rVV10 by independent particles, moved to HSE06's gap, without excitons, local fields, phonons or spin–orbit coupling", "program": "dft", "known_error": "In our tests on three crystals of molecules or rare-gas atoms the refractive index was 6 to 9% too high, partly because their relaxed cells are denser than the measured ones."}, "notes": ["The onsets rest on HSE06's gap, which is too narrow in such crystals, and leave out excitons, which lower a real edge and so take back much of that error, or reverse it. In our two tests, that gap lay 0.3 and 0.4 eV above the measured edge of absorption.", "The remaining notes are on the crystal's structure and ground state.", "In a crystal of molecules, the gap in r²SCAN+rVV10 was typically 35 to 45% narrower than by G₀W₀ in our tests."], "caution": "Some of these results are doubtful; see the notes after them.", "structure": {"cell": {"a": 4.633, "b": 11.45, "c": 8.56, "beta": 101.23}, "sites": [["C", "2a", 0.0754, 0, 0.163], ["C", "2a", 0.0789, 0.4388, 0.7182], ["C", "2a", 0.0701, 0.6032, 0.1035], ["C", "2a", 0.0956, 0.4892, 0.012], ["C", "2a", 0.1509, 0.128, 0.2031], ["C", "2a", 0.2089, 0.6948, 0.0162], ["C", "2a", 0.211, 0.5974, 0.2784], ["C", "2a", 0.2422, 0.1578, 0.3776], ["C", "2a", 0.3535, 0.2827, 0.4047], ["H", "2a", 0.0013, 0.4182, 0.0717], ["H", "2a", 0.067, 0.9321, 0.3981], ["H", "2a", 0.0572, 0.1427, 0.4374], ["H", "2a", 0.0944, 0.534, 0.3386], ["H", "2a", 0.1646, 0.123, 0.9096], ["H", "2a", 0.1444, 0.3504, 0.7576], ["H", "2a", 0.1815, 0.3445, 0.3541], ["H", "2a", 0.2015, 0.6822, 0.3351], ["H", "2a", 0.2867, 0.957, 0.1671], ["H", "2a", 0.2774, 0.485, 0.7027], ["H", "2a", 0.3271, 0.155, 0.1423], ["H", "2a", 0.4147, 0.096, 0.4293], ["H", "2a", 0.4195, 0.3017, 0.5316], ["H", "2a", 0.4409, 0.571, 0.2937], ["H", "2a", 0.4427, 0.3908, -0.0019], ["H", "2a", 0.542, 0.2979, 0.3476], ["O", "2a", 0.1032, 0.7028, 0.86], ["O", "2a", 0.4026, 0.4713, 0.0241], ["O", "2a", 0.4151, 0.7568, 0.0762]], "relaxed_in": "r²SCAN+rVV10", "starting_structure": "a measured one from the Crystallography Open Database"}, "values": {"refractive_index_at_long_wavelengths": 1.56, "electronic_permittivity": 2.45, "refractive_index_at_589_nm": 1.58, "refractive_index_at_589_nm_by_polarisation": {"at 38° from c": 1.55, "along b": 1.57, "at 49° from a": 1.61}, "birefringence_at_long_wavelengths": 0.051, "birefringence_at_589_nm": 0.054, "abbe_number": 71, "onset_of_direct_absorption_at_1_per_μm_eV": 6.57, "onset_above_band_gap_eV": 0.1, "onset_of_direct_absorption_at_10_per_μm_eV": 7.6, "direct_absorption_at_589_nm_per_μm": 0, "efficiency_of_an_ideal_solar_cell_0.5_μm_thick_by_direct_absorption_percent": 0.0}, "ground_state": {"method": "r²SCAN+rVV10", "program": "dft", "energy_above_hull_meV_per_atom": 113, "magnetic_order": "none"}, "notes_on_the_results": {"notes": ["Every transition is moved up by 1.32 eV, which makes the least direct gap 6.48 eV, as in HSE06. That is also its band gap, to within 0.02 eV.", "The transition across r²SCAN+rVV10's least direct gap, at Γ, is weak: its Kane energy 2|p|²/m is 0.01 eV, as a mean over polarisations. The first transition at that point whose mean Kane energy is 1 eV or more lies 1.24 eV higher.", "Some polarisation reaches 1 per μm at 6.54 eV, but from 6.85 to 7.04 eV none does, and only at 7.56 eV do they all. The first polarisation lies at 32° from a and the last at 3° from a, 35° apart. In between, the strongest absorption falls back to 0.00 per μm, at 6.98 eV.", "Up to 13 eV, the mean ε₂, smoothed by 0.1 eV, has peaks of 1.6 at 7.7 eV and 2.0 at 10.7 eV.", "A weaker band lies below the main absorption, and the onset at 1 per μm may be either's.", "The remaining notes are on the crystal's structure and ground state.", "Its volume ends 6% smaller than in the measured structure from which it began. The calculation leaves out thermal and zero-point expansion."]}, "run_times": {"this_property": ["HSE06 single point with band energies (56 atoms, 12 k-points, bands at 5 k-points): 27 s on 16 vCPUs (Intel Xeon).", "r²SCAN+rVV10 single point with independent-particle optics (56 atoms, 48 k-points, 24-point k-mesh for the optics, 190 bands, k·p interpolation between the k-points): 47 s on 16 vCPUs (Intel Xeon).", "r²SCAN+rVV10 single point with independent-particle optics (56 atoms, 48 k-points, 1 k-point for the optics, 84 empty bands): 24 s on 16 vCPUs (AMD EPYC).", "Together these used 26 vCPU-minutes."]}}